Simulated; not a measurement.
{"formula": "Au8Ga2Si", "space_group": "C2/m", "property": "relaxed structure and formation energy", "method": {"name": "r²SCAN", "program": "dft", "known_error": "On alloys and other crystals with few anions or none in our tests, it missed measured formation enthalpies by 0.05 eV per atom and volumes by 1.5% on average. Its competing phases and elements may have used any of our builds. Put on one zero, their energies agreed within 0.13 meV per atom in nine of ten, but about one magnetic run in fifty ended in another state."}, "notes": ["DFT took every step of the relaxation. No distortion of lower symmetry was looked for, except any that an order of spins or orbitals brings, so the crystal may be unstable against one.", "The values with spin–orbit coupling rest on a further run, with no atom moved. All the others leave it out.", "The hull is built from a list of measured and predicted phases of these elements, in the same method. Most of those were relaxed by a learned potential and then loosely by DFT, which in a few left the potential's cell as it was.", "In our tests the cohesive energies of 22 transition metals missed by 0.4 eV per atom on average, and a compound carries its elements' errors in proportion.", "The states at the Fermi level are averaged over about 0.1 eV.", "A label such as Au1 counts that element's sites, in the structure's order.", "The formation energy is relative to fcc Au, α-Ga and diamond Si.", "Our list of phases has no other structure of this formula, so none was compared."], "caution": "Some of these results are doubtful; see the notes after them.", "structure": {"cell": {"a": 16.565, "b": 3.583, "c": 6.825, "beta": 101.91}, "sites": [["Au", "4i", 0.0914, 0, 0.5616], ["Au", "4i", 0.1512, 0, 0.9771], ["Au", "4i", 0.2797, 0, 0.3124], ["Au", "4i", 0.4926, 0, 0.7411], ["Ga", "4i", 0.3358, 0, 0.7194], ["Si", "2a", 0, 0, 0]], "relaxed_in": "r²SCAN", "before_relaxation": {"source": "a calculated one from the Alexandria database", "space_group": "C2/m", "cell": {"a": 16.815, "b": 3.519, "c": 6.987, "beta": 101.58}, "sites": [["Au", "4i", 0.0955, 0, 0.5472], ["Au", "4i", 0.1488, 0, 0.9677], ["Au", "4i", 0.2755, 0, 0.3023], ["Au", "4i", 0.4998, 0, 0.7416], ["Ga", "4i", 0.3417, 0, 0.7205], ["Si", "2a", 0, 0, 0]]}}, "values": {"formation_energy_eV_per_atom": -0.032, "energy_above_hull_meV_per_atom": 61, "cohesive_energy_eV_per_atom": 3.46, "band_gap_eV": 0.0, "states_at_fermi_level_per_eV_per_atom": 0.27, "unenhanced_sommerfeld_coefficient_mJ_per_K2_per_mol_of_atoms": 0.64, "density_g_per_cm3": 14.61, "volume_Å3_per_atom": 18.01, "magnetic_order": "none", "formation_energy_with_spin_orbit_eV_per_atom": -0.036, "band_gap_with_spin_orbit_eV": 0.0, "states_at_fermi_level_with_spin_orbit_per_eV_per_atom": 0.28, "dimensions_of_bonding": 3, "is_polar": false, "nearest_neighbours_Å": {"Au–Si": 2.5, "Au–Ga": 2.57, "Au–Au": 2.78}, "neighbours": {"Au1": "8 Au at 2.78 to 2.97 Å and 2 Ga at 3.05 Å", "Au2": "1 Si at 2.54 Å, 2 Ga at 2.71 Å and 4 Au (1 at 2.79, 1 at 2.80 and 2 at 3.06 Å)", "Au3": "3 Ga (2 at 2.60 and 1 at 2.74 Å) and 5 Au (2 at 2.78, 1 at 2.79 and 2 at 3.06 Å)", "Au4": "2 Si at 2.50 Å, 1 Ga at 2.57 Å and 4 Au at 2.87 Å", "Ga": "8 Au at 2.57 to 3.05 Å", "Si": "6 Au (4 at 2.50 and 2 at 2.54 Å) [octahedron, angles 82 to 98°]"}, "shortest_distances_of_other_pairs_Å": {"Ga–Si": 3.48, "Ga–Ga": 3.58, "Si–Si": 3.58}, "lowest_mixture_of_other_formulas": [{"formula": "Au3Ga2", "space_group": "Pnma", "share_of_atoms": 0.455, "formation_energy_eV_per_atom": -0.187, "structure_is_from": "Alexandria"}, {"formula": "Au4Si", "space_group": "I-42m", "share_of_atoms": 0.455, "formation_energy_eV_per_atom": -0.019, "structure_is_from": "OQMD"}, {"formula": "Au", "share_of_atoms": 0.091}], "energy_above_that_mixture_meV_per_atom": 61, "lower_form_from_a_second_start": {"space_group": "C2/m", "cell": {"a": 17.168, "b": 3.767, "c": 6.139, "beta": 94.46}, "sites": [["Au", "4i", 0.0699, 0, 0.6352], ["Au", "4i", 0.1499, 0, 1.0577], ["Au", "4i", 0.309, 0, 0.2656], ["Au", "4i", 0.4503, 0, 0.7332], ["Ga", "4i", 0.2917, 0, 0.6768], ["Si", "2a", 0, 0, 0]]}}, "notes_on_the_results": {"notes": ["Started from a learned potential's guess instead, DFT relaxes the crystal into another form, with space group C2/m and 17.99 Å³ per atom, which is 22 meV per atom lower, and which the energy above the hull doesn't count.", "Neighbours in that form: Au1 has 1 Si at 2.62 Å and 8 Au at 2.81 to 2.94 Å. Au2 has 1 Si at 2.57 Å, 2 Ga at 2.64 Å and 6 Au at 2.84 to 2.92 Å. Au3 has 3 Ga (1 at 2.57 and 2 at 2.60 Å) and 5 Au (2 at 2.84, 2 at 2.86 and 1 at 2.92 Å). Au4 has 2 Si at 2.60 Å, 1 Ga at 2.72 Å and 6 Au (2 at 2.88, 2 at 2.91 and 2 at 2.94 Å). Ga has 6 Au at 2.57 to 2.72 Å and 2 Ga at 3.13 Å. Si has 8 Au (2 at 2.57, 4 at 2.60 and 2 at 2.62 Å) [distorted cube]. The shortest Si–Si distance is 3.77 Å.", "The other values and the later notes are of the crystal, and not of that form.", "No lower state came from starting with parallel spins."]}, "run_times": {"relaxation_and_ground_state": ["The learned potential PET-MAD, first guess at the structure, which DFT may not use (11 atoms): 10 s on 4 vCPUs (AMD EPYC).", "r²SCAN single point, 4 runs (11 atoms): from 14 s (160 k-points, light settings) to 22 s (60 k-points, spin-polarised) on 4 vCPUs (AMD EPYC), summing to 71 s.", "r²SCAN single point, 6 runs (11 atoms): from 8 s (160 k-points, spin-polarised, light settings) to 13 s (450 k-points) on 16 vCPUs (AMD EPYC), summing to 64 s.", "r²SCAN relaxation, 6 runs (11 atoms): from 12 s (80 k-points, 5 steps) to 39 s (216 k-points, 14 steps) on 16 vCPUs (AMD EPYC), summing to 2.4 min.", "r²SCAN single point with band energies (11 atoms, 240 k-points, bands at 296 k-points): 18 s on 16 vCPUs (AMD EPYC).", "r²SCAN single point with density of states (11 atoms, 135 k-points, 1,080-point k-mesh for the density of states): 12 s on 16 vCPUs (AMD EPYC).", "r²SCAN+SOC single point with density of states (11 atoms, 135 k-points, 1,080-point k-mesh for the density of states): 52 s on 16 vCPUs (AMD EPYC).", "Together these used 83 vCPU-minutes."]}}